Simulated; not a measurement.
{"formula": "Cs3RuCl6", "space_group": "C2/m", "property": "effective masses", "method": {"name": "r²SCAN+rVV10 without spin–orbit coupling or phonons, as the bare bands' conductivity masses, averaged over each edge's carriers at 300 K", "program": "The DFT code and BoltzTraP2 26.3.1"}, "notes": ["A carrier's mass is the harmonic mean over directions.", "The distance to the next band is the least at one k-point, among the states within 0.1 eV of the edge.", "A density-of-states mass is that of one band with both spins which would hold as many carriers.", "The moments are held in their order, which a real crystal may have lost at 300 K. Another order, even of nearly the same energy, can halve or double a heavy mass.", "Coordinates of k are in the reciprocal axes of the conventional cell.", "The remaining notes are on the crystal's structure and ground state.", "Without a U, the gap in r²SCAN+rVV10 of a compound with moments on an open d shell can be several times too narrow.", "r²SCAN+rVV10 can choose the wrong magnetic order, or give one to a crystal that really has none."], "caution": "Some of these results are doubtful; see the notes after them.", "values": {"electron_mass_mₑ": 17, "electron_masses_by_direction_mₑ": {"along b": 11, "at 2° from [10−1]": 18, "at 24° from the normal to the ab plane": 38}, "electron_density_of_states_mass_mₑ": 6.9, "effective_density_of_conduction_states_at_300_K_per_cm3": 4.6e+20, "conduction_bottom_at": "Γ", "distance_to_the_next_conduction_band_of_its_spin_eV": 1.47, "distance_to_the_conduction_bottom_of_the_other_spin_eV": 1.24, "hole_mass_mₑ": 11, "hole_masses_by_direction_mₑ": {"along b": 6.4, "at 3° from a": 9.4, "at 3° from the normal to the ab plane": 45}, "hole_density_of_states_mass_mₑ": 8.6, "effective_density_of_valence_states_at_300_K_per_cm3": 6.3e+20, "valence_top_at": "zone-boundary point k = (1, 0, 0)", "distance_to_the_next_valence_band_of_its_spin_eV": 0.0, "distance_to_the_valence_top_of_the_other_spin_eV": 0.36}, "structure": {"cell": {"a": 12.928, "b": 7.441, "c": 8.098, "beta": 121.69}, "sites": [["Cs", "2a", 0, 0, 0], ["Cs", "4i", 0.2332, 0, 0.7361], ["Ru", "2d", 0, 0.5, 0.5], ["Cl", "4i", 0.2964, 0, 0.2308], ["Cl", "8j", 0.0496, 0.2746, 0.346]], "relaxed_in": "r²SCAN+rVV10", "starting_structure": "a calculated one from the Alexandria database"}, "ground_state": {"method": "r²SCAN+rVV10", "program": "dft", "energy_above_hull_meV_per_atom": 52, "magnetic_order": "ferromagnetic", "kind_of_order_is_decided_in_this_method": false}, "notes_on_the_results": {"notes": ["The gap of these bands, 0.62 eV, is well under HSE06's, 2.15, so their edges may be other states than the real ones, or have other shapes.", "The remaining notes are on the crystal's structure and ground state.", "The magnetic order is undecided, since the lowest states are too close to rank with confidence. The spins lie 7.4 Å or more apart and hardly couple, so they would be paramagnetic at all but the lowest temperatures.", "The ground state leaves out spin–orbit coupling, which is strong on Ru, and can change or remove the moments, and with them the order and any gap."], "on_the_method": {"known_error": "We have no test on magnets or on bands as narrow as its electrons' and holes', whose masses depend strongly on the functional, and whose real carriers often hop as small polarons."}}, "run_times": {"this_property": ["r²SCAN+rVV10 single point with band energies, 5 runs (10 atoms, 120 k-points, spin-polarised): from 18 s (bands at 55 k-points) to 79 s (bands at 320 k-points) on 16 vCPUs (Intel Xeon), summing to 3.7 min.", "BoltzTraP2, band interpolation and Boltzmann transport (10 atoms, 5 bands, 327 irreducible k-points): 5 s on 4 vCPUs (Intel Xeon).", "Together these used 59 vCPU-minutes."]}}